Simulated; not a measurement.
{"formula": "Na2AuF6", "space_group": "P2_1/c", "property": "relaxed structure and formation energy", "method": {"name": "r²SCAN", "program": "our DFT code", "known_error": "On oxides and halides in our tests, it missed measured formation enthalpies by 0.07 eV per atom and volumes by 1% on average. Its competing phases and elements may have used any of our builds. Put on one zero, their energies agreed within 0.13 meV per atom in nine of ten, but about one magnetic run in fifty ended in another state."}, "notes": ["A learned potential took the relaxation's first steps, and DFT finished it. No distortion of lower symmetry was looked for, except any that an order of spins or orbitals brings, so the crystal may be unstable against one.", "The values with spin–orbit coupling rest on a further run, with no atom moved and the spins started along c. All the others leave it out. In our tests on six compounds, our DFT code and VASP differed by 0.01 eV per atom on average in the coupling's effect on the formation energy.", "The hull is built from a list of measured and predicted phases of these elements, in the same method. Most of those were relaxed by a learned potential and then loosely by DFT, which in a few left the potential's cell as it was.", "In our tests the cohesive energies of 22 transition metals missed by 0.4 eV per atom on average, and a compound carries its elements' errors in proportion.", "A label such as F1 counts that element's sites, in the structure's order.", "The formation energy is relative to bcc Na, fcc Au and F₂ molecules.", "Our list of phases has no other structure of this formula, so none was compared.", "r²SCAN can choose the wrong magnetic order, or give one to a crystal that really has none."], "caution": "Some of these results are doubtful; see the notes after them.", "structure": {"cell": {"a": 5.813, "b": 5.636, "c": 8.855, "beta": 117.43}, "sites": [["Na", "4e", 0.3363, 0.091, 0.7849], ["Au", "2a", 0, 0, 0], ["F", "4e", 0.0447, 0.0864, 0.2232], ["F", "4e", 0.2359, 0.7329, 0.094], ["F", "4e", 0.3551, 0.1883, 0.0593]], "relaxed_in": "r²SCAN", "before_relaxation": {"source": "a calculated one from the Alexandria database", "space_group": "P2_1/c", "cell": {"a": 5.931, "b": 5.756, "c": 9.135, "beta": 117.91}, "sites": [["Na", "4e", 0.3351, 0.0912, 0.7857], ["Au", "2a", 0, 0, 0], ["F", "4e", 0.0434, 0.0862, 0.2204], ["F", "4e", 0.2375, 0.7332, 0.0951], ["F", "4e", 0.3545, 0.1883, 0.0605]]}}, "values": {"formation_energy_eV_per_atom": -1.967, "energy_above_hull_meV_per_atom": 52, "cohesive_energy_eV_per_atom": 3.17, "band_gap_eV": 1.19, "gap_is_direct": false, "least_direct_gap_eV": 1.4, "density_g_per_cm3": 4.6, "volume_Å3_per_atom": 14.3, "magnetic_order": "ferromagnetic", "kind_of_order_is_decided_in_this_method": false, "net_moment_μB_per_formula_unit": 1.0, "formation_energy_with_spin_orbit_eV_per_atom": -1.988, "band_gap_with_spin_orbit_eV": 1.14, "dimensions_of_bonding": 3, "is_polar": false, "nearest_neighbours_Å": {"Au–F": 1.93, "Na–F": 2.31}, "neighbours": {"Na": "7 F at 2.31 to 2.44 Å", "Au": "6 F (2 at 1.93, 2 at 1.95 and 2 at 2.16 Å)", "F1": "1 Au at 1.93 Å and 2 Na at 2.37 and 2.40 Å", "F2": "1 Au at 1.95 Å and 2 Na at 2.37 and 2.42 Å", "F3": "1 Au at 2.16 Å and 3 Na (1 at 2.31, 1 at 2.40 and 1 at 2.44 Å)"}, "shortest_distances_of_other_pairs_Å": {"Na–Au": 3.31, "Na–Na": 3.54}, "lowest_mixture_of_other_formulas": [{"formula": "NaAuF6", "space_group": "R-3", "share_of_atoms": 0.444, "formation_energy_eV_per_atom": -1.629, "structure_is_by_analogy": true}, {"formula": "NaAuF4", "space_group": "I4/mcm", "share_of_atoms": 0.333, "formation_energy_eV_per_atom": -1.915, "structure_is_from": "the Materials Project"}, {"formula": "NaF", "space_group": "Fm-3m", "share_of_atoms": 0.222, "formation_energy_eV_per_atom": -2.951, "structure_is_from": "the Materials Project"}], "energy_above_that_mixture_meV_per_atom": 52}, "notes_on_the_results": {"notes": ["Another state ties with parallel spins, which are shown by convention.", "The lowest orders that were compared lie within 1 meV per magnetic atom of each other, so in this method the crystal would order only below about 10 K, if at all, unless other pairs of spins couple more strongly.", "Through its 7 F, Na shares edges with 3 Na and 3 Au, and corners with 4 Na and 1 Au. Through its 6 F, Au shares edges with 6 Na, and corners with 2 Na.", "The magnetic order is undecided, since the lowest states are too close to rank with confidence.", "The gap depends on the order: in r²SCAN and on the same k-points, another state, with opposed spins and no net moment, has a gap that is 0.09 eV wider.", "The band gap runs from the top of the valence bands at Γ in the majority spin to the bottom of the conduction bands at the zone-boundary point k = (0.5, 0.5, −0.5) in the other. The least direct gap within one spin lies at Γ. Here k is in the reciprocal axes of the conventional cell.", "Without a U, the gap in r²SCAN of a compound with moments on an open d shell can be several times too narrow."]}, "run_times": {"relaxation_and_ground_state": ["The learned potential PET-MAD, first guess at the structure, which DFT may not use (18 atoms): 16 s on 4 vCPUs (AMD EPYC).", "Our DFT code, r²SCAN single point, 6 runs (18 atoms): from 11 s (36 k-points, light settings) to 24 s (36 k-points, spin-polarised) on 4 vCPUs (Intel Xeon), summing to 1.9 min.", "Our DFT code, r²SCAN single point, 10 runs (spin-polarised): from 6 s (18 atoms, 36 k-points, light settings) to 77 s (36 atoms, 96 k-points) on 16 vCPUs (Intel Xeon), summing to 3.7 min.", "Our DFT code, r²SCAN relaxation (18 atoms, 36 k-points, spin-polarised, 7 steps): 30 s on 16 vCPUs (Intel Xeon).", "Our DFT code, r²SCAN single point with band energies, 3 runs (18 atoms, spin-polarised): from 7 s (24 k-points, bands at 18 k-points) to 71 s (192 k-points, bands at 100 k-points) on 16 vCPUs (Intel Xeon), summing to 2.1 min.", "Our DFT code, r²SCAN+SOC single point with band energies (18 atoms, 24 k-points, bands at 18 k-points): 26 s on 16 vCPUs (Intel Xeon).", "Together these used 1.9 vCPU-hours."]}}